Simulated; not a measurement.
{"formula": "Cu2AlSeS2", "space_group": "Cc", "property": "Bader charges", "method": {"name": "r²SCAN, with Bader's analysis of the density", "program": "our DFT code", "known_error": "In our tests on over 100 crystals, our DFT code's and VASP's mean charges of an element differed by 0.01 e in the median, and by about 0.3 e at most, in perchlorates, where our DFT code's match a calculation with all the electrons."}, "notes": ["Sites are numbered by element in the order of the structure's list, and are given only where an element's atoms differ by 0.05 e or more.", "A Bader charge is not an oxidation state: in a salt it's usually smaller, and in an alloy it also counts how the atoms share the space.", "Our own script averages the atoms' charges, and gives any maximum of the density on a bond between two like atoms of a non-metal or metalloid to those atoms.", "Electrons between the atoms, as in an electride, count as an atom's unless the density has a maximum there."], "structure": {"cell": {"a": 6.569, "b": 11.38, "c": 6.476, "beta": 109.02}, "sites": [["Cu", "4a", 0, 0.0921, 0], ["Cu", "4a", 0.0065, 0.2576, 0.4827], ["Al", "4a", 0.4948, 0.0843, 0.4942], ["Se", "4a", 0.3783, 0.4149, 0.1141], ["S", "4a", 0.3742, 0.0815, 0.1193], ["S", "4a", 0.3726, 0.2463, 0.6143]], "relaxed_in": "r²SCAN", "starting_structure": "a calculated one from the Open Quantum Materials Database"}, "values": {"mean_charges_e": {"Cu": 0.56, "Al": 2.29, "Se": -0.93, "S": -1.24}, "charges_of_unlike_sites_e": {"S1": -1.38, "S2": -1.1}, "mean_basin_volumes_Å3": {"Cu": 13.7, "Al": 5.6, "Se": 28.6, "S": 26.4}}, "ground_state": {"method": "r²SCAN", "program": "our DFT code", "energy_above_hull_meV_per_atom": 29, "magnetic_order": "none"}, "run_times": {"this_property": ["Our DFT code, r²SCAN single point with Bader charges (12 atoms, 432 k-points): 31 s on 16 vCPUs (AMD EPYC)."]}}